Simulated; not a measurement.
{"formula": "Cu3PSe4", "space_group": "Pmn2_1", "property": "point defect", "of": {"defect": "N on Se's site", "site": ["Se", "2a", 0, 0.1453, 0.623]}, "method": {"name": "HSE06 supercell at one k-point, with the atoms held where r²SCAN left them after a search in PBEsol, and corrected for its size", "program": "VASP 6.6.1, with our DFT code for the band gap and the permittivities, and pydefect 0.10.1 for the correction", "known_error": "Only two deep acceptors' levels were checked, which were 0.06 and 0.13 eV deeper than measured."}, "notes": ["Only the nearest neighbours are listed, so longer bonds may be left out.", "A shallow level's depth isn't the hybrid's own, since the model takes its mass and permittivity from the study in r²SCAN.", "The remaining notes are on the crystal's structure and ground state.", "r²SCAN puts Cu's and Ag's filled d levels too high, so such a compound's gap is typically 0.6 to 1.1 eV too narrow, and can close."], "caution": "Some of these results are doubtful; see the notes after them.", "values": {"host_band_gap_eV": 1.06, "stable_charges": [0, -1], "transition_levels": [{"charges": "0/-1", "above_valence_band_eV": 0.04, "below_conduction_band_eV": 1.02, "kind": "shallow acceptor"}]}, "structure": {"cell": {"a": 7.675, "b": 6.668, "c": 6.377}, "sites": [["Cu", "2a", 0, 0.1539, 0], ["Cu", "4b", 0.2465, 0.3242, 0.4897], ["P", "2a", 0, 0.8275, 0.4989], ["Se", "2a", 0, 0.1453, 0.623], ["Se", "2a", 0, 0.8214, 0.1423], ["Se", "4b", 0.2427, 0.6639, 0.6168]], "relaxed_in": "r²SCAN", "starting_structure": "a measured one from the Crystallography Open Database"}, "ground_state": {"method": "r²SCAN", "program": "our DFT code", "energy_above_hull_meV_per_atom": 0, "magnetic_order": "none"}, "notes_on_the_results": {"notes": ["Charges from +1 to −1 were calculated, in a supercell of 64 atoms whose images lie 12.0 Å apart. There, at one mean-value k-point, away from Γ, VASP relaxed eight defect structures with PBEsol, and then, with r²SCAN, the best at each charge that the defect held. A relaxation stops, often at its first step in the second functional, once it is predicted to gain under 4 meV more in the first or 8 meV in the second, and that gain is counted. One that runs out of steps may have up to 50 meV left. The size correction (after Kumagai and Oba) uses a static permittivity of 12.3 to 13.1 by axis, from our DFT code's perturbation theory with r²SCAN. That functional gives this crystal a direct gap of only 0.34 eV, so the permittivity is a rough one, from a coarse k-mesh that avoids the points of high symmetry. Of three sites it is on the one that is lowest at a charge of −1, by 0.06 and 0.12 eV in PBEsol. Its other charges were started only there, and on another site its levels may differ.", "VASP then ran HSE06 on two of the defect's structures and on the perfect cell, with the atoms held. Those are the states that were stable in r²SCAN or might become so, and the hybrid hasn't tested any other charge. The valence-band top is the perfect cell's highest level, moved by r²SCAN's step from its k-point to the true top, and the gap of 1.1 eV is HSE06's by our DFT code.", "As the Fermi level rises through the gap, the defect's charge goes from 0 to −1. (0/−1) is shallow: no deeper state of its hole was found, and a hydrogen-like model with a calculated band mass of 0.44 free-electron masses binds it by roughly 0.038 eV. No positive state was found to be stable in the gap.", "Counting from the valence-band top, the study from r²SCAN's energies, in the same gap, has (0/−1) shallow, about 0.038 eV from the valence-band top by a hydrogen-like model.", "At a charge of −1, it has 1 P at 1.59 Å and 3 Cu at 1.99 Å, where Se had 1 P at 2.26 Å and 3 Cu at 2.40 Å, and lies 0.4 Å off the site.", "In HSE06 some of the charge is in a band at a charge of 0, so that state is left out.", "At a charge of −1, HSE06 leaves a force of 0.7 eV/Å, net of any in the perfect cell, on an atom, so that state might gain up to some tenths of an eV by relaxing.", "These further numbers aren't settled. A state at a charge of 0 isn't counted, since some of the charge is in a band. If it is counted, then by HSE06's own states, at 0 and −1, (0/−1) lies 0.03 eV above the valence-band top. The energy of so spread a hole depends on the cell. At its one k-point, the perfect crystal's highest filled level lies 0.18 eV below the valence-band top, and the hole gains up to 0.10 eV by exchange with itself."]}, "run_times": {"this_property": ["Our DFT code, r²SCAN single point (16 atoms, 36 k-points): 10 s on 4 vCPUs (AMD EPYC).", "Our DFT code, HSE06 single point with band energies (16 atoms, 54 k-points, bands at 3 k-points): 4.8 min on 16 vCPUs (AMD EPYC).", "Our DFT code, r²SCAN single point with band energies (16 atoms, 64 k-points, bands at 4 k-points): 28 s on 4 vCPUs (AMD EPYC).", "Our DFT code, r²SCAN DFPT permittivity and Born charges with their ground state (16 atoms, 36 k-points): 5.7 min on 16 vCPUs (AMD EPYC).", "Our DFT code, r²SCAN DFPT Γ-point phonons with their ground state (16 atoms, 36 k-points): 51 min on 16 vCPUs (AMD EPYC).", "pydefect, finite-size charge corrections, 8 runs: 2 s each on 4 vCPUs (AMD EPYC), summing to 16 s.", "Its runs, timed or not, include those on the perfect crystal, and the semilocal search for the defect's structures."]}}